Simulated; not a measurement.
{"material": "I4/mmm Hf₃Te₂(001) on P6/mmm NbAu₂(11-20)", "family": "joints between two conductors", "design": {"substrate": "NbAu2", "film": "Hf3Te2", "fit": 1}, "method": "One abrupt interface between two stoichiometric slabs in vacuum, at 0 K, with the film strained to the substrate. Indices are on the axes of each space group's standard setting. Each crystal was relaxed beforehand in r²SCAN+rVV10 in VASP. The learned potential PET-MAD ranked its faces and endings, and with D3 chose the arrangement, and but for magnetic metals and some other magnets set the film's thinning and inner displacements and each slab's far face, which DFT holds as they are. r²SCAN+rVV10 in our DFT code (PAW, 480 eV, dipole correction) relaxed up to 6 Å on each side of the interface, and the same atoms of each slab alone, for up to three pairs of endings. The values are those of the pair with the highest work of separation less the cost of its two cuts, which is the potential's less what the bare slabs gain in DFT.", "check_against_measurements": {"summary": "The works were compared with published values for 30 pairs. The 6 pairs of solid elements, whose values rest on estimated surface energies, were 0.27 J/m² off (root mean square), but the 24 of a metal on a carbide, nitride or boride, mostly measured as liquid drops and then raised by 28% (the median by which the solid metals' calculated surface energies exceed their liquids' measured surface tensions), were 1.3 J/m² too high on average, and their differences hardly beat predicting none (1.15 against 1.26 J/m²). The work functions of 41 faces, nearly all of elements, were 0.31 eV off, and 0.11 eV too low on average. Works between other compounds, and the distance, are unchecked. About a fifth of the library was added after this comparison: most of its magnets, ordered alloys and semimetals, every crystal of over 24 atoms, and those with Pr, Nd or a noble gas.", "properties": {"work of separation": {"bar": "missed, with an error in a change of 1.18 J/m², against a bar of 0.45 and 1.44 for predicting no change", "least_change_taken_as_resolved": "1.45 J/m²"}, "contact potential": {"bar": "missed, with an error in a change of 0.41 eV, against a bar of 0.30 and 0.82 for predicting no change", "least_change_taken_as_resolved": "0.45 eV"}}}, "warnings": ["Nothing tests how far the two crystals would react in time, or whether this interface could be grown. Other faces, endings or oxygen contents can give very different values."], "substrate": {"formula": "NbAu2", "space_group": "P6/mmm", "lattice_lengths_A": [4.65, 4.65, 2.733], "face": "(11-20)", "cells_in_the_ending": 1, "outer_planes_before_relaxing": "NbAu₂, NbAu₂ at 2.3 Å", "on_the_relaxed_bare_face": "each element's outermost atom lies at a depth of 0.0 Å for Au and 0.3 Å for Nb", "bare_work_function_eV": 5.14}, "film": {"formula": "Hf3Te2", "space_group": "I4/mmm", "lattice_lengths_A": [3.68, 3.68, 18.276], "face": "(001)", "cells_in_the_ending": 1, "outer_planes_before_relaxing": "Te, Hf at 1.3 Å", "on_the_relaxed_bare_face": "each element's outermost atom lies at a depth of 0.0 Å for Te and 1.4 Å for Hf", "note": "The lattice lengths are the unstrained crystal's, and the bare levels the strained film's.", "bare_work_function_eV": 4.08}, "fit": "5 cells of Hf₃Te₂(001) on 3 of NbAu₂(11-20), with [120] along [1-100], in 66.1 Å² and 95 atoms; the film is strained by −0.3% and −2.1% in the plane and +0.9% along its normal", "values": {"work_of_separation_J_per_m2": 1.01, "shortest_distance_across_A": 2.78, "contact_potential_eV": -1.05}, "standard_errors": {}, "definitions": {"work_of_separation_J_per_m2": "The energy to part the interface into two relaxed slabs, with the film still strained.", "shortest_distance_across_A": "The shortest distance between an atom of the substrate and one of the film.", "contact_potential_eV": "The film's work function less the substrate's, on the bare faces that join."}, "search": ["the learned potential PET-MAD, with D3's dispersion, relaxed 32 placings, and has a work of separation of 1.25 J/m² for this one", "NbAu₂ ends, before relaxing and in one cell of its face, in NbAu₂, NbAu₂ at 2.3 Å", "Hf₃Te₂ ends, before relaxing and in one cell of its face, in Te, Hf at 1.3 Å"], "other_endings": [], "bonding": "shortest distance across 2.78 Å (Te–Au, the film's atom first); contacts within 1.17 times their covalent radii and 0.7 Å of both atoms' shortest: Te–Au 7.6 per nm² at 2.78–3.19 Å, Te–Nb 6.1 per nm² at 2.91–3.11 Å", "structure": {"cell_A": [[0.0, 8.055, 0.0], [-8.2, 0.0, 0.0], [0.0, 0.0, 40.32]], "symbols": "Nb Au Au Nb Au Au Nb Au Au Nb Au Au Nb Au Au Nb Au Au Nb Au Au Nb Au Au Nb Au Au Nb Au Au Nb Au Au Nb Au Au Nb Au Au Nb Au Au Nb Au Au Te Hf Hf Hf Te Te Hf Hf Hf Te Te Hf Hf Hf Te Te Hf Hf Hf Te Te Hf Hf Hf Te Te Hf Hf Hf Te Te Hf Hf Hf Te Te Hf Hf Hf Te Te Hf Hf Hf Te Te Hf Hf Hf Te", "substrate_atoms": 45, "positions_from_the_learned_potential_A": [[-5.47, 0.0, 6.89], [-4.1, 5.47, 6.56], [-4.1, 2.59, 6.56], [-5.47, 4.03, 8.92], [-4.1, 1.36, 9.03], [-4.1, 6.7, 9.03], [-5.47, 8.05, 11.33], [-4.1, 5.37, 11.33], [-4.1, 2.68, 11.33], [-5.47, 4.02, 13.68], [-4.11, 1.33, 13.6], [-4.09, 6.72, 13.6], [-5.44, 0.01, 15.8], [-4.13, 5.39, 15.92], [-4.07, 2.66, 15.91], [-2.73, 0.0, 6.89], [-1.37, 5.47, 6.56], [-1.36, 2.59, 6.56], [-2.74, 4.03, 8.92], [-1.37, 1.36, 9.03], [-1.37, 6.7, 9.03], [-2.73, 8.05, 11.33], [-1.37, 5.37, 11.33], [-1.37, 2.68, 11.33], [-2.73, 4.04, 13.68], [-1.38, 1.37, 13.65], [-1.35, 6.73, 13.63], [-2.77, 8.04, 15.8], [-1.42, 5.31, 15.93], [-1.31, 2.5, 16.12], [-8.2, 0.0, 6.89], [-6.83, 5.47, 6.56], [-6.83, 2.59, 6.56], [-0.0, 4.03, 8.92], [-6.83, 1.36, 9.03], [-6.84, 6.7, 9.03], [0.0, 8.05, 11.33], [-6.83, 5.37, 11.33], [-6.83, 2.68, 11.33], [-0.0, 4.03, 13.7], [-6.86, 1.32, 13.63], [-6.83, 6.69, 13.65], [-0.0, 8.05, 15.93], [-6.89, 5.54, 16.11], [-6.78, 2.73, 15.94], [-0.84, 1.59, 33.76], [-3.3, 2.4, 32.43], [-0.84, 1.59, 30.73], [-3.3, 2.4, 29.01], [-0.84, 1.59, 27.68], [-3.3, 2.4, 24.58], [-0.84, 1.6, 23.25], [-3.28, 2.39, 21.56], [-0.83, 1.59, 19.77], [-6.55, 0.8, 18.39], [-5.76, 3.2, 33.76], [-0.02, 4.01, 32.43], [-5.76, 3.2, 30.73], [-0.02, 4.01, 29.01], [-5.76, 3.21, 27.68], [-0.02, 4.01, 24.58], [-5.76, 3.21, 23.25], [-0.02, 4.01, 21.54], [-5.77, 3.19, 19.87], [-3.32, 2.43, 18.59], [-7.4, 6.43, 33.76], [-1.66, 7.23, 32.43], [-7.4, 6.43, 30.73], [-1.66, 7.23, 29.01], [-7.4, 6.43, 27.68], [-1.66, 7.23, 24.58], [-7.4, 6.43, 23.25], [-1.65, 7.27, 21.5], [-7.41, 6.43, 19.78], [-4.92, 5.59, 18.59], [-4.12, 8.04, 33.76], [-6.58, 0.79, 32.43], [-4.12, 8.04, 30.73], [-6.58, 0.79, 29.01], [-4.12, 8.04, 27.68], [-6.58, 0.79, 24.58], [-4.12, 8.04, 23.25], [-6.59, 0.76, 21.5], [-4.12, 8.04, 19.8], [-1.69, 7.22, 18.39], [-2.48, 4.82, 33.76], [-4.94, 5.62, 32.43], [-2.48, 4.82, 30.73], [-4.94, 5.62, 29.01], [-2.48, 4.82, 27.68], [-4.94, 5.62, 24.58], [-2.48, 4.82, 23.25], [-4.95, 5.63, 21.56], [-2.46, 4.83, 19.88], [-0.02, 4.01, 18.55]], "relaxed_positions_A": [[-5.47, 0.0, 6.89], [-4.1, 5.47, 6.56], [-4.1, 2.59, 6.56], [-5.47, 4.03, 8.92], [-4.1, 1.36, 9.03], [-4.1, 6.7, 9.03], [-5.47, 8.05, 11.33], [-4.1, 5.37, 11.33], [-4.1, 2.68, 11.33], [-5.47, 4.02, 13.66], [-4.11, 1.34, 13.61], [-4.09, 6.72, 13.61], [-5.43, -0.0, 15.84], [-4.14, 5.39, 15.93], [-4.06, 2.67, 15.93], [-2.73, 0.0, 6.89], [-1.37, 5.47, 6.56], [-1.36, 2.59, 6.56], [-2.74, 4.03, 8.92], [-1.37, 1.36, 9.03], [-1.37, 6.7, 9.03], [-2.73, 8.05, 11.33], [-1.37, 5.37, 11.33], [-1.37, 2.68, 11.33], [-2.73, 4.03, 13.66], [-1.37, 1.36, 13.65], [-1.35, 6.72, 13.64], [-2.78, 8.06, 15.85], [-1.42, 5.29, 15.94], [-1.31, 2.54, 16.09], [-8.2, 0.0, 6.89], [-6.83, 5.47, 6.56], [-6.83, 2.59, 6.56], [-0.0, 4.03, 8.92], [-6.83, 1.36, 9.03], [-6.84, 6.7, 9.03], [0.0, 8.05, 11.33], [-6.83, 5.37, 11.33], [-6.83, 2.68, 11.33], [0.0, 4.03, 13.71], [-6.85, 1.33, 13.64], [-6.83, 6.7, 13.65], [-0.0, 8.05, 15.94], [-6.89, 5.51, 16.09], [-6.78, 2.76, 15.94], [-0.83, 1.59, 33.82], [-3.29, 2.4, 32.49], [-0.83, 1.59, 30.79], [-3.29, 2.4, 29.07], [-0.84, 1.59, 27.74], [-3.3, 2.4, 24.64], [-0.84, 1.59, 23.31], [-3.27, 2.37, 21.62], [-0.83, 1.58, 19.76], [-6.54, 0.82, 18.41], [-5.75, 3.2, 33.82], [-0.01, 4.01, 32.49], [-5.75, 3.2, 30.79], [-0.01, 4.01, 29.07], [-5.76, 3.2, 27.74], [-0.02, 4.01, 24.64], [-5.76, 3.2, 23.31], [-0.02, 4.01, 21.62], [-5.77, 3.19, 19.93], [-3.33, 2.44, 18.6], [-7.39, 6.42, 33.82], [-1.65, 7.23, 32.49], [-7.39, 6.42, 30.79], [-1.65, 7.23, 29.07], [-7.4, 6.43, 27.74], [-1.66, 7.23, 24.64], [-7.4, 6.43, 23.31], [-1.64, 7.27, 21.56], [-7.4, 6.44, 19.77], [-4.91, 5.58, 18.6], [-4.11, 8.04, 33.82], [-6.57, 0.79, 32.49], [-4.11, 8.04, 30.79], [-6.57, 0.79, 29.07], [-4.12, 8.04, 27.74], [-6.58, 0.79, 24.64], [-4.12, 8.04, 23.31], [-6.59, 0.75, 21.56], [-4.11, 8.04, 19.8], [-1.69, 7.19, 18.41], [-2.47, 4.81, 33.82], [-4.93, 5.62, 32.49], [-2.47, 4.81, 30.79], [-4.93, 5.62, 29.07], [-2.48, 4.82, 27.74], [-4.94, 5.62, 24.64], [-2.48, 4.82, 23.31], [-4.96, 5.65, 21.62], [-2.47, 4.83, 19.93], [-0.01, 4.01, 18.62]], "largest_force_eV_per_A": 0.056}, "run_times": ["structure search with the learned potential PET-MAD and D3 (95 atoms): 128 s on 16 vCPUs (AMD EPYC).", "r²SCAN+rVV10 relaxation of a slab in our DFT code, 3 runs (45 to 95 atoms): 132 to 290 s each on 16 vCPUs (Intel Xeon).", "r²SCAN+rVV10 single point of a slab in our DFT code, 3 runs (45 to 95 atoms): 52 to 670 s each on 16 vCPUs (AMD EPYC, Intel Xeon)."]}